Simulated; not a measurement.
{"formula": "Ti2Ta4In3C3", "space_group": "C2/c", "property": "plasma frequency and Fermi velocity", "method": {"name": "r²SCAN", "program": "The DFT code and BoltzTraP2 26.3.1", "known_error": "In our tests on 28 metals, its plasma frequencies missed the measured ones by 13% in the median and were mostly too high, most of all in the magnets Fe and FeSn, at 1.7 and 2.6 times the measured."}, "notes": ["BoltzTraP2 interpolated the bands from 10096 irreducible k-points. The sums over the Fermi surface are at 300 K, without spin–orbit coupling. The plasma frequency is Drude's, unscreened. All electrons are taken to have one mean free path λ, which isn't calculated. Correlations that make electrons heavier are left out."], "values": {"plasma_frequency_eV": 3.4, "rms_fermi_velocity_1e5_m_per_s": 4.76, "resistivity_times_mean_free_path_1e-16_ohm_m2": 22.3, "lowest_plasma_frequency_eV": 2.61, "highest_plasma_frequency_eV": 3.75, "resistivity_times_mean_free_path_along_best_axis_1e-16_ohm_m2": 19.1, "resistivity_times_mean_free_path_along_worst_axis_1e-16_ohm_m2": 32.9}, "structure": {"cell": {"a": 9.391, "b": 5.425, "c": 14.744, "beta": 102.28}, "sites": [["Ti", "8f", 0.0542, 0.082, 0.9172], ["Ta", "8f", 0.1107, 0.4134, 0.0825], ["Ta", "8f", 0.2241, 0.418, 0.4175], ["In", "4e", 0, 0.5857, 0.25], ["In", "8f", 0.1658, 0.0825, 0.2506], ["C", "4c", 0.25, 0.25, 0], ["C", "8f", 0.0829, 0.2485, 0.5]], "relaxed_in": "r²SCAN", "starting_structure": "a calculated one from the Open Quantum Materials Database"}, "ground_state": {"method": "r²SCAN", "program": "dft", "energy_above_hull_meV_per_atom": 10, "magnetic_order": "none"}, "notes_on_the_results": {"notes": ["The plasma frequency is 3.75 eV along a, 3.72 along b and 2.61 normal to the ab plane, with a root mean square of 3.40. On their own k-mesh, these sums have 0.30 states per eV and atom at the Fermi level.", "The resistivity times λ is 19.1 × 10⁻¹⁶ Ω m² along a, 19.2 along b and 32.9 normal to the ab plane, with a harmonic mean of 22.3."]}, "run_times": {"this_property": ["r²SCAN single point with band energies, 22 runs (24 atoms, 120 k-points): from 40 s (bands at 61 k-points) to 6.1 min (bands at 1,121 k-points) on 16 vCPUs (Intel Xeon), summing to 67 min.", "BoltzTraP2, band interpolation and Boltzmann transport, 4 runs (24 atoms, 8 bands): from 4 s (61 irreducible k-points) to 9 s (1,214 irreducible k-points) on 4 vCPUs (AMD EPYC), summing to 23 s.", "BoltzTraP2, band interpolation and Boltzmann transport, 2 runs (24 atoms, 8 bands): 34 s (3,282 irreducible k-points) and 5.1 min (10,096 irreducible k-points) on 32 vCPUs (AMD EPYC).", "Together these used 21 vCPU-hours."]}}